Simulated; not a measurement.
{"formula": "Mg2Pt5GaB2", "space_group": "P4/mbm", "property": "relaxed structure and formation energy", "method": {"name": "r²SCAN", "program": "our DFT code", "known_error": "On alloys and other crystals with few anions or none in our tests, it missed measured formation enthalpies by 0.05 eV per atom and volumes by 1.5% on average. Its competing phases and elements may have used any of our builds. Put on one zero, their energies agreed within 0.13 meV per atom in nine of ten, but about one magnetic run in fifty ended in another state."}, "notes": ["A learned potential took the relaxation's first steps, and DFT finished it. No distortion of lower symmetry was looked for, except any that an order of spins or orbitals brings, so the crystal may be unstable against one.", "The values with spin–orbit coupling rest on a further run, with no atom moved. All the others leave it out. In our tests on six compounds, our DFT code and VASP differed by 0.01 eV per atom on average in the coupling's effect on the formation energy.", "The hull is built from a list of measured and predicted phases of these elements, in the same method. Most of those were relaxed by a learned potential and then loosely by DFT, which in a few left the potential's cell as it was.", "In our tests the cohesive energies of 22 transition metals missed by 0.4 eV per atom on average, and a compound carries its elements' errors in proportion.", "The states at the Fermi level are averaged over about 0.1 eV.", "A label such as Pt1 counts that element's sites, in the structure's order.", "Our list of phases has no other structure of this formula, so none was compared."], "structure": {"cell": {"a": 9.24, "c": 3.204}, "sites": [["Mg", "4g", 0.1746, 0.6746, 0], ["Pt", "2c", 0, 0.5, 0.5], ["Pt", "8j", 0.0737, 0.2136, 0.5], ["Ga", "2a", 0, 0, 0], ["B", "4g", 0.3744, 0.8744, 0]], "relaxed_in": "r²SCAN", "before_relaxation": {"source": "a calculated one from the Alexandria database", "space_group": "P4/mbm", "cell": {"a": 9.425, "c": 3.162}, "sites": [["Mg", "4g", 0.1754, 0.6754, 0], ["Pt", "2c", 0, 0.5, 0.5], ["Pt", "8j", 0.0723, 0.2151, 0.5], ["Ga", "2a", 0, 0, 0], ["B", "4g", 0.3746, 0.8746, 0]]}}, "values": {"formation_energy_eV_per_atom": -0.591, "energy_above_hull_meV_per_atom": 55, "cohesive_energy_eV_per_atom": 5.3, "band_gap_eV": 0.0, "states_at_fermi_level_per_eV_per_atom": 0.33, "unenhanced_sommerfeld_coefficient_mJ_per_K2_per_mol_of_atoms": 0.77, "density_g_per_cm3": 13.54, "volume_Å3_per_atom": 13.68, "magnetic_order": "none", "formation_energy_with_spin_orbit_eV_per_atom": -0.564, "band_gap_with_spin_orbit_eV": 0.0, "states_at_fermi_level_with_spin_orbit_per_eV_per_atom": 0.34, "dimensions_of_bonding": 3, "is_polar": false, "nearest_neighbours_Å": {"Pt–B": 2.24, "Mg–B": 2.61, "Pt–Ga": 2.63}, "neighbours": {"Mg": "3 B (1 at 2.61 and 2 at 2.81 Å), 10 Pt (2 at 2.79, 4 at 2.85 and 4 at 2.98 Å) and 2 Mg at 3.20 Å", "Pt1": "4 B at 2.29 Å, 4 Pt at 2.73 Å and 4 Mg at 2.79 Å", "Pt2": "2 B at 2.24 Å (91° apart), 2 Ga at 2.63 Å, 4 Pt (1 at 2.73, 1 at 2.78 and 2 at 2.95 Å) and 4 Mg (2 at 2.85 and 2 at 2.98 Å)", "Ga": "8 Pt at 2.63 Å [cube]", "B": "6 Pt (4 at 2.24 and 2 at 2.29 Å) and 3 Mg (1 at 2.61 and 2 at 2.81 Å)"}, "shortest_distances_of_other_pairs_Å": {"Ga–Ga": 3.2, "Mg–Ga": 3.41}, "lowest_mixture_of_other_formulas": [{"formula": "Mg2Pt6B", "space_group": "Fm-3m", "share_of_atoms": 0.476, "formation_energy_eV_per_atom": -0.702, "structure_is_from": "Alexandria"}, {"formula": "Mg3Pt4Ga", "space_group": "I4/mmm", "share_of_atoms": 0.22, "formation_energy_eV_per_atom": -0.876, "structure_is_from": "Alexandria"}, {"formula": "Mg2B25", "space_group": "P-4n2", "share_of_atoms": 0.159, "formation_energy_eV_per_atom": -0.1, "structure_is_by_analogy": true}, {"formula": "PtGa", "space_group": "P6_3/mmc", "share_of_atoms": 0.145, "formation_energy_eV_per_atom": -0.708, "structure_is_from": "Alexandria"}], "energy_above_that_mixture_meV_per_atom": 55}, "notes_on_the_results": {"notes": ["The formation energy is relative to hcp Mg, fcc Pt, α-Ga and α-rhombohedral B.", "No lower state came from starting with parallel spins."]}, "run_times": {"relaxation_and_ground_state": ["The learned potential PET-MAD, first guess at the structure, which DFT may not use (20 atoms): 13 s on 4 vCPUs (Intel Xeon).", "Our DFT code, r²SCAN single point, 4 runs (20 atoms): from 22 s (32 k-points, spin-polarised) to 47 s (112 k-points, spin-polarised, light settings) on 4 vCPUs (Intel Xeon), summing to 2.3 min.", "Our DFT code, r²SCAN single point (20 atoms, 324 k-points): 10 s on 16 vCPUs (Intel Xeon).", "Our DFT code, r²SCAN relaxation (20 atoms, 144 k-points, 5 steps): 9 s on 16 vCPUs (Intel Xeon).", "Our DFT code, r²SCAN single point with band energies (20 atoms, 162 k-points, bands at 108 k-points): 16 s on 16 vCPUs (Intel Xeon).", "Our DFT code, r²SCAN single point with density of states (20 atoms, 108 k-points, 864-point k-mesh for the density of states): 22 s on 16 vCPUs (Intel Xeon).", "Our DFT code, r²SCAN+SOC single point with density of states (20 atoms, 108 k-points, 864-point k-mesh for the density of states): 79 s on 16 vCPUs (Intel Xeon).", "Together these used 46 vCPU-minutes."]}}